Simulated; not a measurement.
{"formula": "Ca2Zn4Al3", "space_group": "Cmce", "property": "orbital make-up of the electronic states", "method": {"name": "r²SCAN, with Löwdin's projections of the states", "program": "our DFT code", "known_error": "In our tests on 61 crystals, our DFT code and VASP agreed within 0.05 eV on a centre and 1 point on a share nine times in ten, but another choice of orbitals often changes a share by 10 to 60% of itself, and typically moves a centre by 0.1 eV, or by 0.3 for an early metal's d and 0.7 for a metal's p."}, "notes": ["Our DFT code projects the states on free atoms' orbitals, made orthogonal by Löwdin's method, and our own script averages over energy, so counts and shares are approximate.", "A shell's centre is the mean energy of the middle 80% of its filled states, over all its element's atoms, and its marks are the means around their 10% and 90% points. Its count includes its share of the bonds, so a formally empty shell has one too.", "In our tests against measurement (in arXiv:1505.05245 and arXiv:2007.11150), r²SCAN put the d states of Zn and Cd 1.6 to 3.2 eV too high.", "Energies are from the Fermi level, and states are counted down to −17 eV. A shell may have gaps between its marks, so its centre is a mean and needn't be a level. Weight in a distant band can pull a mark far out, and the centre too.", "Densities of states are of both spins, and are converged to about 5%, except beside narrow peaks and in dips. Those at the Fermi level are averaged over about 0.1 eV, so beside a steep edge they take in its tail.", "The rest of the states lies in shells that aren't named, such as most elements' outer s, or in no orbital, as between the atoms. Most metals' empty p shells aren't projected on, so their neighbours' counts and shares take in part of that weight.", "The empty d shell of Ca is projected on for the shares, and not for the counts.", "The d shell of Ca is wide enough to take in part of the neighbours' states, so its weight at the Fermi level can be too high."], "structure": {"cell": {"a": 5.719, "b": 15.813, "c": 7.562}, "sites": [["Ca", "8f", 0, 0.101, 0.3953], ["Zn", "8e", 0.25, 0.4294, 0.25], ["Zn", "8f", 0, 0.17, 0.0101], ["Al", "4a", 0, 0, 0], ["Al", "8e", 0.25, 0.2646, 0.25]], "relaxed_in": "r²SCAN", "starting_structure": "a calculated one from the Alexandria database"}, "values": {"filled_shells": {"Zn 3d": {"electrons_per_atom": 10.0, "centre_eV": -7.58, "lower_mark_eV": -7.9, "upper_mark_eV": -7.3}, "Al 3p": {"electrons_per_atom": 3.2, "centre_eV": -2.83, "lower_mark_eV": -6.9, "upper_mark_eV": -0.5}}, "states_at_the_fermi_level_per_eV_per_atom": 0.34, "mean_states_per_eV_per_atom_in_ranges_from_the_fermi_level": {"−1.5 to 0 eV": 0.4, "−0.3 to 0 eV": 0.4, "0 to 0.3 eV": 0.32, "0 to 1.5 eV": 0.37}, "shares_at_the_fermi_level_percent": {"Al 3p": 40, "Ca 3d": 28, "Zn 3d": 2, "the rest": 31}, "states_at_the_fermi_level_per_eV_per_atom_of_its_element": {"Ca 3d": 0.43, "Zn 3d": 0.012, "Al 3p": 0.4}}, "ground_state": {"method": "r²SCAN", "program": "our DFT code", "energy_above_hull_meV_per_atom": 95, "magnetic_order": "none"}, "notes_on_the_results": {"notes": ["Within 1.5 eV of the Fermi level the density of states, per eV and atom and averaged over about 0.1 eV, is highest (0.46) at +1.10 eV. Within 1.5 eV of the Fermi level it is lowest (0.27) at the upper end of that range."]}, "run_times": {"this_property": ["Our DFT code, r²SCAN single point with density of states, 2 runs (18 atoms, 245 k-points, 1,296-point k-mesh for the density of states): 62 to 70 s each on 16 vCPUs (Intel Xeon).", "Of these, the runs added for the analysis of the shells (methods run: r²SCAN) used 19 vCPU-minutes.", "Of these, the runs added for the analysis of the Fermi level (methods run: r²SCAN) used 17 vCPU-minutes.", "A calculation may also rest on runs that weren't added for it."]}}